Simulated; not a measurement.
{"formula": "ZnGaAlO4", "space_group": "Imma", "property": "point defect", "of": {"defect": "Zn vacancy"}, "method": {"name": "DD-RSH-CAM supercell at one k-point, with the atoms held where r²SCAN left them after a search in PBEsol, and corrected for its size", "program": "VASP 6.6.1, with our DFT code for the band gap and the permittivities, and pydefect 0.10.1 for the correction"}, "notes": ["Charges from +4 to −2 were calculated, in a supercell of 84 atoms whose images lie 10.0 Å apart. There, at one mean-value k-point, away from Γ, VASP relaxed 39 defect structures with PBEsol, and then, with r²SCAN, the best at each charge that the defect held. A relaxation stops, often at its first step in the second functional, once it is predicted to gain under 4 meV more in the first or 8 meV in the second, and that gain is counted. One that runs out of steps may have up to 50 meV left. The size correction (after Kumagai and Oba) uses a static permittivity of 9.4 to 9.7 by axis.", "At a charge of 0 or above, the vacancy's holes can bond the anions around it in many ways. So further starting structures brought those anions together, or moved one towards the empty site. The most promising new structures, if any, were also relaxed in r²SCAN, and count where it finds them clearly lower. A still lower one isn't ruled out.", "Only the nearest neighbours are listed, so longer bonds may be left out.", "The remaining notes are on the crystal's structure and ground state.", "The gap in r²SCAN is typically 20 to 30% too narrow, by our tests."], "caution": "Some of these results are doubtful; see the notes after them.", "structure": {"cell": {"a": 5.76, "b": 5.835, "c": 8.22}, "sites": [["Zn", "4e", 0, 0.25, 0.6266], ["Ga", "4a", 0, 0, 0], ["Al", "4c", 0.25, 0.25, 0.25], ["O", "8h", 0, 0.0309, 0.2414], ["O", "8i", 0.2298, 0.25, 0.0176]], "relaxed_in": "r²SCAN", "starting_structure": "a calculated one from the Alexandria database"}, "values": {"host_band_gap_eV": 6.78, "stable_charges": [4, 2, 1, -1, -2], "transition_levels": [{"charges": "+4/+2", "above_valence_band_eV": 1.71, "below_conduction_band_eV": 5.07}, {"charges": "+2/+1", "above_valence_band_eV": 2.21, "below_conduction_band_eV": 4.57}, {"charges": "+1/-1", "above_valence_band_eV": 2.41, "below_conduction_band_eV": 4.37}, {"charges": "-1/-2", "above_valence_band_eV": 3.0, "below_conduction_band_eV": 3.78}]}, "ground_state": {"method": "r²SCAN", "program": "our DFT code", "energy_above_hull_meV_per_atom": 8, "magnetic_order": "none"}, "notes_on_the_results": {"notes": ["VASP then ran DD-RSH-CAM on eight of the defect's structures and on the perfect cell, with the atoms held. Those are the states that were stable in r²SCAN or might become so, and the hybrid hasn't tested any other charge. The valence-band top is the perfect cell's highest level, moved by r²SCAN's step from its k-point to the true top, and the gap of 6.8 eV is DD-RSH-CAM's by our DFT code. DD-RSH-CAM's share of exact exchange falls from 100% at short range to 28% at long range, which is the inverse of the crystal's electronic permittivity, and is half way between at 0.3 Å.", "A hybrid can put a charge's structures and spins in another order than r²SCAN does, and tends to favour bonds between anions. So any other one that r²SCAN had relaxed was to be repeated too, if by r²SCAN's differences of energy it would come within 0.2 eV of being stable in DD-RSH-CAM, or within 0.8 eV where it has more such bonds than r²SCAN's choice. That added two runs, at a charge of +3 and +2. For the charge of +3, a state with one more such bond lies 0.46 eV below the first one that DD-RSH-CAM ran, and takes its place. r²SCAN had put it about as low as its own choice. For the charge of +2, a state with one more such bond and no unpaired electron lies 0.24 eV below the first one that DD-RSH-CAM ran, and takes its place. r²SCAN had put it 0.24 eV above its own choice.", "As the Fermi level rises through the gap, the defect's charge goes from +4 to +2, then +1, then −1, then −2. (+4/+2) lies 1.71 eV above the valence-band top and 5.07 eV below the conduction-band bottom. It takes more than one electron at once (negative U), and there the charge +3 lies 0.35 eV higher. (+2/+1) lies 2.21 eV above the valence-band top and 4.57 eV below the conduction-band bottom. (+1/−1) lies 2.41 eV above the valence-band top and 4.37 eV below the conduction-band bottom. It takes more than one electron at once (negative U), and there the charge 0 lies 1.47 eV higher. (−1/−2) lies 3.00 eV above the valence-band top and 3.78 eV below the conduction-band bottom.", "Counting from the valence-band top, the study from r²SCAN's energies, in HSE06's gap of 5.1 eV, has (+4/+2) at 0.35 eV; (+2/−1) unsettled at 1.07 eV; (−1/−2) at 2.24 eV. That puts (+4/+2) 4.75 eV and (−1/−2) 2.86 eV below HSE06's conduction-band bottom. That study's energy at a charge of −1 isn't plain r²SCAN's, whose self-interaction tends to spread a carrier. The trapped hole's energy is taken from its orbital, as calculated in the same structure without that carrier. Not all of that study's levels are settled.", "At a charge of −2, its 4 nearest O (at first 1.96 Å away) move about 0.1 Å outwards. At a charge of −1, with one unpaired electron and 79% of the atoms' spin on one O, its 4 nearest O (at first 1.96 Å away) move about 0.1 Å outwards. At a charge of +1, with one unpaired electron and 84% of the atoms' spin on one O, one O atom nearby moves 2.0 Å, into the empty site, and then has 1 O at 1.39 Å. At a charge of +2, one O atom nearby moves 2.0 Å, into the empty site, and then has 2 O at 1.50 Å. At a charge of +4, one O atom nearby moves 1.8 Å, into the empty site, and then has 2 O at 1.35 to 1.50 Å, while one other O atom moves 1.7 Å towards the site, and 4 atoms have between them formed 3 O–O bonds of 1.35 to 1.50 Å.", "At a charge of +1, DD-RSH-CAM leaves a force of 2.3 eV/Å, net of any in the perfect cell, on an atom, so that state might gain up to some tenths of an eV by relaxing. With self-interaction taken out, the study in r²SCAN traps a hole 2.24 eV from the valence-band top, at a charge of −1. Methods can differ by half an eV or more on such a carrier, even on one structure.", "In the study in r²SCAN, the last hole at a charge of +4 is bound hardly more deeply, if at all, than one that traps itself in the perfect crystal, which gains 0.31 eV with its self-interaction avoided. So it may belong or pass to the host, and that charge may not be stable. In our tests on nine oxides of Zn, Cd or main-group metals, DD-RSH-CAM's gap was always wider than the measured one, by 0.7 eV on average. So this gap may be too wide, and levels may lie nearer one edge or both than is given."], "on_the_method": {"known_error": "This sort of defect wasn't checked systematically, but donors' levels deeper than 0.1 eV were 0.4 eV from measured ones on average, and anion vacancies' 0.2 eV."}}, "run_times": {"this_property": ["Our DFT code, r²SCAN DFPT permittivity and Born charges with their ground state (14 atoms, 4×4×4 k-mesh, further k-points of its own for the field's response): 10 s on 16 vCPUs (AMD EPYC).", "Our DFT code, RPA@r²SCAN dielectric matrix at one q-point with its ground state (14 atoms, 4 k-points, 1,240 empty bands, 150 eV screening cutoff): 10 s on 16 vCPUs (AMD EPYC).", "Our DFT code, DD-RSH-CAM single point (14 atoms, 48 k-points): 13 s on 16 vCPUs (AMD EPYC 9R45).", "Our DFT code, DD-RSH-CAM's screened stand-in single point with band energies (14 atoms, 48 k-points, bands at 2 k-points): 32 s on 16 vCPUs (Intel Xeon).", "Our DFT code, r²SCAN single point (14 atoms, 4×4×4 k-mesh): 5 s on 4 vCPUs (Intel Xeon 6975P-C).", "Our DFT code, HSE06 single point with band energies (14 atoms, 48 k-points, bands at 2 k-points): 25 s on 16 vCPUs (Intel Xeon).", "Our DFT code, r²SCAN single point with band energies (14 atoms, 5×5×5 k-mesh, bands at 4 k-points): 9 s on 4 vCPUs (Intel Xeon 6975P-C).", "Our DFT code, r²SCAN DFPT Γ-point phonons, permittivity and Born charges with their ground state (14 atoms, 4×4×4 k-mesh, further k-points of its own for the field's response): 63 s on 4 vCPUs (Intel Xeon 6975P-C).", "pydefect, finite-size charge corrections, 56 runs: 2 to 6 s each on 4 vCPUs (AMD EPYC), summing to 2.3 min.", "Its runs, timed or not, include those on the perfect crystal, and the semilocal search for the defect's structures."]}}